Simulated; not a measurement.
{"formula": "ZrAu2", "space_group": "I4/mmm", "property": "vacancy", "of": {"defect": "Zr vacancy", "charge": 0}, "method": {"name": "r²SCAN supercell, relaxed in a fixed cell", "program": "dft", "known_error": "In 25 pure metals the vacancy's energy was 0.3 eV from the measured one on average and up to 1.1 eV off; no alloy or metallic compound was checked, and of magnetic compounds only two oxides, whose O vacancies were 0.3 and 0.9 eV too high."}, "notes": ["It is in an antiferromagnetic supercell of 48 atoms that repeats every 10.1 Å.", "In the compound the chemical potential of Zr is at most its element's, and wherever it is lower, the vacancy costs less by as much.", "The values leave out spin–orbit coupling."], "caution": "The crystal's structure or ground state is in some doubt; see the notes after the results.", "structure": {"cell": {"a": 3.572, "c": 8.819}, "sites": [["Zr", "2a", 0, 0, 0], ["Au", "4e", 0, 0, 0.3317]], "relaxed_in": "r²SCAN", "starting_structure": "a calculated one from the Materials Project"}, "values": {"formation_energy_with_its_atom_put_in_its_element_eV": 1.97, "the_same_with_no_atom_moved_eV": 2.18, "element_as": "ω-Zr (space group P6/mmm, lower in r²SCAN than its usual form)", "change_of_net_moment_muB": 2.0}, "ground_state": {"method": "r²SCAN", "program": "dft", "energy_above_hull_meV_per_atom": 0, "magnetic_order": "antiferromagnetic", "kind_of_order_is_decided_in_this_method": false}, "notes_on_the_results": {"notes": ["Relaxing moves the nearest atoms: 10 Au by 0.03 Å inwards.", "A learned potential (PET-OMat) gave DFT its first guess, and found no other low minimum by pushing the atoms around this vacancy.", "The remaining notes are on the crystal's structure and ground state.", "The magnetic order is undecided, since the lowest states are too close to rank with confidence. DFT often gives a metal weak moments that the real one lacks, so this one's may not be real."]}, "run_times": {"this_property": ["The learned potential PET-OMat, relaxations of a supercell with a vacancy (47 atoms, 1 defect position): 23 s on 16 vCPUs (AMD EPYC).", "r²SCAN relaxation in a fixed cell, 2 runs (16 k-points, spin-polarised, 4 steps): 36 s (48 atoms) and 38 s (47 atoms) on 16 vCPUs (AMD EPYC).", "r²SCAN single point, 3 runs (spin-polarised): from 10 s (6 atoms, 1,600 k-points) to 2.1 min (47 atoms, 200 k-points) on 16 vCPUs (AMD EPYC), summing to 2.7 min.", "r²SCAN single point (6 atoms, 128 k-points, spin-polarised): 7 s on 4 vCPUs (AMD EPYC).", "Together these used 70 vCPU-minutes.", "Its runs, timed or not, include those on the perfect crystal, but not any shared ones behind its element's energy."]}}